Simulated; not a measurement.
{"formula": "SrCa2Rh", "space_group": "Cmcm", "property": "core-level shift in X-ray photoemission", "of": {"line": "Rh 3d", "reference": "rhodium, in space group 225"}, "method": {"name": "r²SCAN without spin–orbit coupling, with a core electron lifted to the Fermi level on one atom in a supercell of 48 atoms, and the valence electrons relaxed (ΔSCF). Our own script subtracts the reference crystal's result", "program": "VASP 6.6.1", "known_error": "In our tests on 43 lines of metals it missed the measured shifts by 0.3 eV on average, and Pd's and Pt's in intermetallics were about 0.6 too high."}, "notes": ["A positive shift is a higher binding energy than the reference's. The initial-state part is from the level's depth in the ground state, and the screening part is positive where the hole is screened less well than in the reference. Satellites, vibrations and surfaces are left out.", "The level's depth is from the crystal's own cell, and the screening part from two runs of the supercell with the same settings, with the hole and without. There the hole's atom is a species of its own, and the others may have softer PAW files.", "The reference was calculated at its measured structure."], "values": {"binding_energy_from_the_fermi_level_eV": 306.14, "binding_energy_shift_eV": -1.06, "initial_state_part_eV": -1.51, "screening_part_eV": 0.45, "counted_from": "the Fermi level", "reference_counted_from": "the Fermi level"}, "structure": {"cell": {"a": 4.187, "b": 12.84, "c": 9.555}, "sites": [["Sr", "4c", 0, 0.0776, 0.25], ["Ca", "8f", 0, 0.3441, 0.0709], ["Rh", "4c", 0, 0.753, 0.25]], "relaxed_in": "r²SCAN", "starting_structure": "a calculated one from the Alexandria database"}, "ground_state": {"method": "r²SCAN", "program": "our DFT code", "energy_above_hull_meV_per_atom": 26, "magnetic_order": "none"}, "run_times": {"this_property": ["VASP, r²SCAN ground state with its core levels, 2 runs: 19 s (1 atom, 25×25×25 k-mesh) and 3.5 min (8 atoms, 400 k-points) on 16 vCPUs.", "VASP, r²SCAN ΔSCF core-level binding energy from a ground state and a core-hole run, 2 runs: 7.0 min (27 atoms, 4×4×4 k-mesh) and 20 min (48 atoms, 16 k-points) on 16 vCPUs (AMD EPYC).", "Together these used 8.2 vCPU-hours.", "Its runs, timed or not, include those on its reference."]}}